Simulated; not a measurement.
{"material": "amorphous W₇₆La₂₄", "nominal_atomic_percent": {"La": 24.0, "W": 76.0}, "how_its_cells_were_made": "The learned potential PET-MAD-S 1.6 cooled 6 melts of about 100 atoms (starting temperature 2700 to 2900 K) at 21 to 23 K/ps, with its pressure corrected to DFT's, to 45% of their starting temperature, and then to 300 K in a few ps. VASP, in r²SCAN at one k-point, without spin, then relaxed each glass's atoms and volume at 0 K. So fast a quench leaves more disorder than a real glass has, and the composition may really crystallise or unmix.", "caution": "Some of these results are doubtful; see the notes after them.", "cell": "Number 6 of 6. One cell's values scatter about the glass's.", "atoms_in_the_cell": {"La": 24, "W": 76}, "structure": {"method": "A learned potential's quench, relaxed in r²SCAN by VASP.", "cubic_cell_side_angstrom": 12.959, "positions_angstrom": {"La": [[2.69, 6.86, 7.83], [4.49, 4.12, 3.42], [4.41, 0.66, 9.12], [7.59, 7.2, 9.82], [3.92, 9.27, 5.07], [7.21, 7.33, 3.61], [4.69, 8.23, 10.82], [6.62, 8.55, 7.04], [3.73, 1.9, 5.75], [7.89, 0.68, 11.38], [12.5, 3.65, 4.94], [12.83, 7.24, 5.16], [4.35, 7.79, 1.67], [6.65, 11.06, 9.28], [0.47, 2.4, 8.27], [1.98, 5.67, 3.03], [9.57, 6.74, 6.99], [3.61, 3.65, 10.84], [6.8, 4.44, 5.89], [7.63, 3.58, 9.4], [7.43, 0.96, 6.84], [0.22, 5.63, 10.36], [6.28, 5.46, 12.73], [7.9, 8.28, 0.18]], "W": [[0.89, 11.41, 11.61], [2.63, 2.44, 0.74], [0.2, 0.56, 0.51], [12.41, 12.26, 7.47], [10.31, 3.42, 2.2], [0.41, 7.91, 1.41], [2.52, 9.66, 0.03], [2.04, 7.24, 12.34], [11.16, 11.76, 12.07], [1.9, 9.8, 2.73], [9.69, 9.54, 8.55], [6.76, 10.36, 2.58], [10.65, 2.81, 10.66], [9.64, 8.85, 5.14], [0.79, 10.65, 5.19], [6.5, 12.85, 1.52], [3.68, 4.76, 0.5], [12.93, 3.04, 1.67], [11.96, 5.54, 2.26], [11.33, 4.25, 12.77], [4.53, 0.43, 12.59], [10.24, 1.63, 8.41], [12.01, 9.58, 3.28], [1.82, 9.24, 10.1], [3.69, 11.31, 11.22], [11.28, 6.9, 12.93], [9.85, 3.57, 6.69], [2.35, 12.17, 6.74], [11.08, 11.62, 4.69], [1.22, 9.8, 7.59], [12.37, 7.91, 8.56], [5.74, 12.28, 4.19], [10.54, 4.74, 8.9], [7.59, 4.03, 2.55], [10.72, 1.0, 5.9], [5.88, 2.51, 0.83], [2.12, 0.87, 11.35], [7.69, 10.73, 5.26], [10.79, 1.47, 0.13], [10.87, 12.09, 1.88], [0.04, 10.59, 0.92], [4.37, 11.01, 1.93], [2.97, 12.16, 4.06], [12.02, 10.52, 9.56], [9.56, 11.65, 6.9], [1.56, 12.07, 9.26], [11.6, 9.71, 6.68], [0.4, 12.11, 3.03], [4.25, 0.97, 2.5], [9.28, 10.03, 2.92], [9.13, 2.5, 4.41], [8.58, 3.35, 12.82], [9.58, 5.19, 4.03], [9.5, 5.47, 11.35], [10.48, 8.0, 10.56], [8.6, 11.45, 0.72], [1.64, 1.55, 3.07], [3.65, 10.32, 8.45], [9.06, 10.33, 11.12], [9.22, 5.65, 1.21], [8.63, 1.45, 1.75], [10.42, 7.58, 2.62], [0.49, 0.54, 5.26], [9.99, 12.15, 9.47], [0.31, 2.67, 11.78], [12.59, 5.56, 7.52], [8.61, 12.63, 3.78], [11.51, 1.22, 3.21], [6.61, 1.83, 3.6], [4.94, 11.63, 6.55], [12.21, 0.53, 10.42], [6.06, 10.95, 12.71], [12.79, 8.86, 11.69], [2.44, 12.37, 1.02], [10.67, 9.45, 0.56], [1.1, 4.95, 0.26]]}}, "density": {"method": "The volume that VASP's r²SCAN gave after the learned potential's quench.", "known_error": "Against 31 measured amorphous metals it was 3% high on average, and its root-mean-square error in a change was 9%.", "g_per_cm3": 13.2}, "resistivity": {"method": "Calculated by the Kubo–Greenwood formula, in r²SCAN without spin, by our plane-wave PAW DFT code, at 500 eV on a shifted 3×3×3 mesh. The formula's delta function is broadened to a half-width of 0.1 eV at 1/e of its height. The conductivity is averaged over the axes. The structure is VASP's relaxed one, with no thermal motion, so the temperature enters only by the Fermi function. Spin–orbit coupling, localisation beyond the cell, and a real sample's impurities, voids and surfaces are left out.", "known_error": "It narrowly missed our bar on 93 measured amorphous metals with under 40% of Mn, Fe and Co. It was about 10% low on average, and the root-mean-square error of the logarithm was 26% (32% among films), against 53% for one constant. By a split made afterwards, the 71 that are based on transition metals give 21% against 28%, with 83% of clearly different pairs in the right order, where our bar is 85%. All ten that measure over 300 µΩ cm came out at 0.4 to 0.7 of that. Only one of the 93 held nitrogen, and none was a boride or phosphide of an early transition metal.", "at_300_k_microohm_cm": 153.0, "at_other_broadenings_microohm_cm": {"0.05 eV": 154.0, "0.2 eV": 148.0, "0.4 eV": 144.0}, "notes_on_the_results": {"cautions": ["Among the checked alloys that were calculated at 100 to 200 µΩ cm, one constant did as well as this method (22%), so a small difference from another such alloy may not be real."]}}, "density_of_states": {"method": "Our sums over the same levels, in r²SCAN without spin, by our plane-wave PAW DFT code, each broadened by exp(−x²/s²) with s = 0.15 eV, and counting both spins.", "known_error": "It wasn't checked against measurements. A measured Sommerfeld coefficient is larger than the bare one, by the electrons' coupling to vibrations and spins.", "at_the_fermi_level_per_ev_and_atom": 0.89}, "notes_on_the_results": {"caution": ["Some or all of this alloy's cells have partly unmixed, into domains about as wide as a cell. So the values can depend on the cell's size, and needn't be a uniform glass's."]}, "run_times": ["r²SCAN ground state and Kubo–Greenwood sums in our DFT code (100 atoms): 522 s on 16 vCPUs (AMD EPYC)."]}